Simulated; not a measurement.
{"series": "The Si adatom on YSi (CrB type)", "what_changes": "the face", "about": "These values are gathered from the members' own records, and the series may have further members that aren't given here. A pair of members is compared in the methods that have both. The methods disagree on it if two put it in opposite orders, each by more than any stated margin, and it's otherwise too close to tell if one is within that margin. Signs are counted likewise. A percentage is null where the mean size is within the margin. Agreement between methods doesn't show that they're right.", "quantities": [{"quantity": "its migration barrier in the easiest direction, in eV", "methods_and_checks": ["Plane-wave DFT, on the structures of each member's meta-GGA, which began from a learned potential's search. PBEsol and RPBE are single points. A migration barrier is the highest saddle of the lowest route found on which the defect advances without end, over the lowest form that has the same atoms, which needn't lie on that route. The faces are bare and relaxed, and are ideal cuts unless a note says otherwise. A plane's energy here is the mean of an ideal cut's two sides, so a single face of another plane can be lower. This method missed its lab check. The main method differed from 11 measured barriers of a metal's own adatom, on faces of Al, Cu, Ir, Rh and W, by 22% on average (9 too high), and gave no value for 1 more. Our limit for passing is 20%. Vacancies, formation energies and compounds' faces are unchecked."], "members": [{"member": "(001)"}, {"member": "(010)", "note": "Its cell has 64 sites. In r²SCAN the Si adatom on (010) forms for under 0.15 eV, so in equilibrium this face wouldn't stay as it was cut.", "r²SCAN": 1.5, "PBEsol": 1.32, "RPBE": 1.28}, {"member": "(110)"}]}]}